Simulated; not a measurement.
{"formula": "BaZnPF", "space_group": "P4/nmm", "property": "point defect", "of": {"defect": "Li on Zn's site"}, "method": {"name": "HSE06 supercell at one k-point, with the atoms held where r²SCAN left them after a search in PBEsol, and corrected for its size", "program": "VASP 6.6.1, with our DFT code for the band gap and the permittivities, and pydefect 0.10.1 for the correction"}, "notes": ["Charges from +1 to −1 were calculated, in a supercell of 64 atoms whose images lie 11.7 Å apart. There, at one mean-value k-point, away from Γ, VASP relaxed eight defect structures with PBEsol, and then, with r²SCAN, the best at each charge that the defect held. A relaxation stops, often at its first step in the second functional, once it is predicted to gain under 4 meV more in the first or 8 meV in the second, and that gain is counted. One that runs out of steps may have up to 50 meV left. The size correction (after Kumagai and Oba) uses a static permittivity of 12.8 to 17.4 by axis.", "Only the nearest neighbours are listed, so longer bonds may be left out.", "A shallow level's depth isn't the hybrid's own, since the model takes its mass and permittivity from the study in r²SCAN."], "caution": "Some of these results are doubtful; see the notes after them.", "values": {"host_band_gap_eV": 1.23, "stable_charges": [0, -1], "transition_levels": [{"charges": "0/-1", "above_valence_band_eV": 0.05, "below_conduction_band_eV": 1.18, "kind": "shallow acceptor"}]}, "structure": {"origin_choice": 2, "cell": {"a": 4.141, "c": 9.497}, "sites": [["Ba", "2c", 0.25, 0.25, 0.3312], ["Zn", "2a", 0.75, 0.25, 0], ["P", "2c", 0.25, 0.25, 0.8531], ["F", "2b", 0.75, 0.25, 0.5]], "relaxed_in": "r²SCAN", "starting_structure": "a measured one from the Crystallography Open Database"}, "ground_state": {"method": "r²SCAN", "program": "our DFT code", "energy_above_hull_meV_per_atom": 0, "magnetic_order": "none"}, "notes_on_the_results": {"notes": ["VASP then ran HSE06 on two of the defect's structures and on the perfect cell, with the atoms held. Those are the states that were stable in r²SCAN or might become so, and the hybrid hasn't tested any other charge. The valence-band top is the perfect cell's highest level, moved by r²SCAN's step from its k-point to the true top, and the gap of 1.2 eV is HSE06's by our DFT code.", "As the Fermi level rises through the gap, the defect's charge goes from 0 to −1. (0/−1) is shallow: no deeper state of its hole was found, and a hydrogen-like model with a calculated band mass of 0.86 free-electron masses binds it by roughly 0.047 eV. No positive state was found to be stable in the gap.", "Counting from the valence-band top, the study from r²SCAN's energies, in the same gap, has (0/−1) shallow, about 0.047 eV from the valence-band top by a hydrogen-like model.", "At a charge of −1, it has 4 P at 2.57 Å and 4 Zn at 2.85 Å, where Zn had 4 P at 2.50 Å and 4 Zn at 2.93 Å.", "In HSE06 some of the charge is in a band at a charge of 0, so that state is left out.", "These further numbers aren't settled. A state at a charge of 0 isn't counted, since some of the charge is in a band. If it is counted, then by HSE06's own states, at 0 and −1, (0/−1) lies 0.20 eV above the valence-band top. The energy of so spread a hole depends on the cell. At its one k-point, the perfect crystal's highest filled level lies 0.06 eV below the valence-band top, and the hole gains up to 0.10 eV by exchange with itself.", "The remaining notes are on the crystal's structure and ground state.", "At its size, the gap in r²SCAN is typically 20 to 40% too narrow, by our tests, and can be under half the real one."], "on_the_method": {"known_error": "Only two deep acceptors' levels were checked, which were 0.06 and 0.13 eV deeper than measured."}}, "run_times": {"this_property": ["Our DFT code, r²SCAN single point (8 atoms, 64 k-points): 8 s on 4 vCPUs (AMD EPYC).", "Our DFT code, HSE06 single point (8 atoms, 147 k-points): 25 s on 16 vCPUs (Intel Xeon).", "Our DFT code, r²SCAN single point with band energies (8 atoms, 147 k-points, bands at 4 k-points): 6 s on 4 vCPUs (Intel Xeon).", "Our DFT code, r²SCAN DFPT Γ-point phonons, permittivity and Born charges with their ground state (8 atoms, 256 k-points, further k-points of its own for the field's response): 48 s on 16 vCPUs (AMD EPYC).", "pydefect, finite-size charge corrections, 8 runs: 2 to 3 s each on 4 vCPUs, summing to 19 s.", "Its runs, timed or not, include those on the perfect crystal, and the semilocal search for the defect's structures."]}}